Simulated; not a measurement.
{"material": "amorphous SiO₂/largely crystalline HfO₂ with an oxide layer of Be, at 10.9×10¹⁴ cations/cm²", "family": "thinner and thicker dipole layers between amorphous silica and largely crystalline hafnia", "design": {"dopant": "Be", "codopant": null, "share": 50, "cations": 12}, "added_cations_1e14_per_cm2": {"Be": 10.88}, "method": "Learned potentials made this structure. NEP89 quenched the two films, and PET-MAD relaxed them, and then, with every mass set to 25 u, melted the middle of the stack at 5000 K, held it at 3200 K for 4.5 ps, cooled it to 1400 K in 9 ps and then to 100 K, and relaxed it. r²SCAN at 500 eV (PAW, Γ point, dipole correction) then relaxed it for up to 12 steps, towards 0.12 eV/Å. Atoms tagged 0 stayed where the potentials put them, and those tagged 2 moved as one body. The undoped stacks' and crystalline oxides' values were calculated beforehand in the DFT code, with the same PAW files. A threshold shift is the vacuum step of a blank, which is the same stack with a layer of HfO₂, less this stack's. The blank's layer has as many cations as this one. What HSE06 adds to the blank is taken from a blank with eight. No cell was tested for whether bonds still join the silica to the hafnia.", "check_against_measurements": "At this dose the method failed its check. With La, Al and Y, mean shifts from the blank were 0.37 V off, where predicting no shift gives 0.29, though the three came out in the measured order. From the stack with no layer, which wasn't the check's zero, they were 0.20 V off. The measured values were interpolated or scaled from other doses, and the other elements and quantities are unchecked at this one. No measured shift was compared for Be.", "limits": "There is no silicon channel, gate metal or fixed charge, and the layer was put at the interface by hand. The potentials have no explicit long-range electrostatics. PET-MAD's energies favour large dipoles more than r²SCAN's do, so it probably exaggerates differences between layers. The slab's free faces can set its gap. The melt's height is fixed by an assumed volume for each oxide, which the added thickness mostly repeats.", "note": "This is one small glass. Its step scatters from glass to glass by 0.6 to 1.2 V, depending on the layer, so only the mean of many is a prediction. A state's shares are as the DFT code divides it among the atoms, and another division would give other shares.", "zero_of_the_shifts": "The blank only adds HfO₂ to HfO₂, which should shift nothing, yet its vacuum step lies 0.41 ± 0.05 V from that of the stack with no layer, for an unknown cause. So the zero of these shifts is unsure by about that much, and those from the blank were mostly more negative than the measured ones. This layer's mean shift is negative from the blank and positive from the stack with no layer, so the calculation doesn't show which way it moves a threshold.", "threshold_shift_of_all_cells_V": {"mean": -0.054, "standard_error": 0.084, "cells": 128, "mean_from_the_stack_with_no_layer": 0.356}, "r2SCAN": {"vacuum_step_hafnia_less_silica_eV": -0.128, "slab_gap_eV": 3.612, "highest_filled_state_shares": {"O": 0.95, "Si": 0.0, "Hf": 0.05, "Be": 0.0}, "lowest_empty_state_shares": {"O": 0.58, "Si": 0.11, "Hf": 0.24, "Be": 0.07}, "threshold_shift_V": -1.943, "largest_force_left_eV_per_angstrom": 0.116, "dopants": {"Be": {"effective_coordination_number": 3.09, "oxygen_bond_angstrom": 1.577, "share_of_its_oxygens_on_Si": 0.42, "share_of_its_oxygens_on_Hf": 0.61}}, "Si_O_Si_bridges": 41, "oxygens_on_one_Si": 14, "O_O_bonds": 0}, "structure_from_the_learned_potentials": {"cell_angstrom": [10.5, 10.5, 28.0], "elements": "O O O Si O O Si Si O O O O O O Si O O Si Si O O O Si O O Si Si Si Si O O O Si Si O O O O O O O O O Si O Si O O O O O O Si Si Si O Si O Si O Si O O Si O Si Si O O O O O O O Hf Hf O O O Hf O O O Hf O Hf Hf O O O O Hf O Hf O O Hf O Hf O Hf O O Hf O Hf O O O O O O Hf O O O O Hf Hf Hf O O O O O Hf O Hf O O O Hf Hf Hf O O Hf O Hf O O O O O O Be Be Be Be Be O O Be Be O Be Be Be O O O Be O Be O O O O", "tags": "010101000100110001111001111100000010100001110011001100111000000011110011212111122111122221111111211112222122122221112211222111121211211221221121111111111111111111111111", "positions_angstrom": [[1.491, 1.993, 8.714], [2.319, 4.35, 10.035], [9.067, 2.102, 5.209], [1.884, 7.248, 12.884], [9.126, 8.83, 7.366], [2.154, 6.92, 9.384], [10.117, 4.784, 8.09], [3.852, 3.66, 6.378], [1.049, 8.034, 7.433], [3.884, 8.58, 10.413], [8.272, 7.332, 5.366], [5.706, 0.946, 7.936], [7.356, 1.983, 9.848], [0.43, 10.055, 8.95], [5.2, 6.271, 6.992], [8.322, 10.027, 5.171], [3.523, 3.583, 7.938], [0.685, 0.951, 9.67], [1.44, 3.18, 14.315], [0.503, 7.276, 13.855], [8.422, 8.94, 11.629], [2.605, 4.09, 5.465], [10.39, 8.672, 8.369], [1.485, 0.51, 11.082], [9.033, 6.337, 11.884], [8.568, 2.057, 10.977], [6.914, 9.175, 10.852], [7.938, 4.986, 11.538], [1.323, 4.971, 5.84], [8.034, 4.657, 5.562], [4.728, 7.453, 5.986], [4.507, 6.543, 8.44], [7.152, 0.854, 8.687], [3.943, 8.838, 6.282], [10.468, 5.17, 9.649], [4.949, 4.838, 6.288], [8.744, 3.599, 11.464], [9.481, 3.463, 7.386], [6.614, 1.457, 5.49], [8.233, 0.871, 7.468], [0.058, 4.29, 5.1], [7.248, 9.954, 9.473], [3.828, 0.386, 12.221], [3.512, 7.786, 9.089], [1.112, 4.947, 7.468], [1.286, 8.006, 5.82], [9.876, 1.731, 10.075], [3.358, 2.219, 10.51], [4.82, 10.1, 5.855], [6.773, 6.34, 7.253], [8.482, 1.018, 12.171], [9.566, 7.737, 9.453], [9.26, 3.594, 5.769], [5.319, 1.043, 6.345], [2.697, 3.028, 9.226], [5.422, 6.236, 18.151], [2.684, 1.46, 11.805], [9.29, 6.03, 7.451], [9.034, 8.709, 5.742], [0.013, 8.662, 5.092], [8.076, 6.075, 6.369], [2.578, 8.879, 5.432], [1.52, 6.485, 5.343], [8.101, 0.973, 5.845], [6.497, 7.706, 10.431], [1.474, 5.69, 10.195], [9.471, 7.784, 11.055], [1.538, 6.084, 11.765], [3.565, 8.89, 7.861], [4.25, 2.17, 5.949], [6.122, 6.127, 15.347], [6.035, 9.93, 11.918], [6.976, 5.377, 22.201], [7.088, 3.618, 18.839], [4.264, 5.614, 22.301], [2.682, 8.709, 18.271], [6.822, 8.65, 17.218], [6.43, 0.304, 18.712], [8.658, 5.958, 14.499], [4.38, 1.712, 22.341], [8.288, 0.263, 22.343], [2.347, 8.831, 12.574], [4.091, 1.335, 15.807], [9.767, 8.747, 18.717], [2.345, 4.482, 14.216], [7.045, 7.305, 21.515], [1.481, 3.57, 20.732], [5.342, 7.327, 22.734], [0.061, 3.495, 22.32], [8.304, 1.45, 20.059], [8.404, 9.172, 14.774], [9.398, 4.23, 15.914], [4.227, 9.648, 17.422], [0.177, 9.191, 15.116], [4.955, 3.914, 14.226], [3.274, 4.961, 16.67], [9.638, 9.085, 22.136], [0.671, 7.324, 18.972], [1.712, 5.82, 17.827], [5.255, 3.219, 17.005], [7.855, 1.624, 18.125], [8.104, 8.063, 22.908], [8.391, 6.187, 20.37], [9.254, 5.114, 21.895], [5.771, 1.961, 20.908], [0.515, 1.051, 17.267], [2.794, 2.121, 21.259], [4.974, 5.401, 20.486], [2.54, 1.234, 17.942], [2.409, 5.027, 21.738], [3.058, 0.004, 22.5], [8.563, 9.018, 20.426], [6.466, 3.883, 20.753], [0.991, 9.915, 18.753], [3.304, 9.481, 20.157], [9.523, 2.651, 17.241], [10.337, 6.774, 22.381], [4.253, 8.941, 21.97], [7.805, 7.564, 16.024], [5.8, 2.2, 15.282], [4.711, 3.662, 22.815], [5.572, 0.022, 22.461], [8.099, 3.301, 21.799], [9.906, 0.473, 15.624], [9.712, 8.202, 16.748], [6.469, 4.92, 17.291], [2.269, 3.91, 18.77], [9.465, 1.806, 21.678], [10.484, 9.99, 13.227], [0.286, 0.357, 22.288], [9.269, 0.146, 18.047], [3.927, 5.5, 14.877], [6.908, 0.121, 20.835], [3.221, 2.937, 17.158], [3.246, 6.86, 13.657], [2.957, 7.355, 22.196], [1.767, 0.225, 20.767], [3.058, 6.861, 19.354], [1.373, 6.832, 20.989], [5.878, 8.776, 20.568], [0.458, 1.814, 20.14], [0.252, 5.134, 20.331], [0.915, 8.801, 21.104], [1.722, 10.054, 16.198], [2.34, 7.41, 16.817], [5.795, 9.655, 17.819], [4.46, 6.239, 19.271], [7.173, 5.209, 14.451], [5.396, 0.696, 12.429], [9.702, 6.424, 13.519], [5.92, 1.97, 13.155], [7.185, 5.241, 10.156], [3.593, 9.315, 11.719], [0.987, 9.561, 12.114], [10.36, 3.532, 14.279], [6.481, 6.457, 9.706], [3.311, 0.256, 16.668], [8.384, 0.087, 15.51], [0.392, 8.332, 11.4], [1.632, 2.523, 15.85], [7.257, 1.03, 16.067], [5.888, 3.548, 13.074], [7.344, 3.818, 15.422], [9.058, 10.201, 12.633], [6.896, 4.778, 12.806], [1.987, 2.22, 13.037], [8.232, 5.788, 17.06], [0.352, 5.254, 16.626]]}, "structure_after_r2SCAN": {"cell_angstrom": [10.5, 10.5, 28.0], "elements": "O O O Si O O Si Si O O O O O O Si O O Si Si O O O Si O O Si Si Si Si O O O Si Si O O O O O O O O O Si O Si O O O O O O Si Si Si O Si O Si O Si O O Si O Si Si O O O O O O O Hf Hf O O O Hf O O O Hf O Hf Hf O O O O Hf O Hf O O Hf O Hf O Hf O O Hf O Hf O O O O O O Hf O O O O Hf Hf Hf O O O O O Hf O Hf O O O Hf Hf Hf O O Hf O Hf O O O O O O Be Be Be Be Be O O Be Be O Be Be Be O O O Be O Be O O O O", "tags": "010101000100110001111001111100000010100001110011001100111000000011110011212111122111122221111111211112222122122221112211222111121211211221221121111111111111111111111111", "positions_angstrom": [[1.491, 1.993, 8.714], [2.342, 4.287, 10.053], [9.067, 2.102, 5.209], [2.003, 7.249, 12.732], [9.126, 8.83, 7.366], [2.179, 6.864, 9.313], [10.117, 4.784, 8.09], [3.852, 3.66, 6.378], [1.049, 8.034, 7.433], [3.898, 8.523, 10.409], [8.272, 7.332, 5.366], [5.706, 0.946, 7.936], [7.355, 1.946, 9.878], [0.448, 10.063, 8.879], [5.2, 6.271, 6.992], [8.322, 10.027, 5.171], [3.523, 3.583, 7.938], [0.695, 0.93, 9.645], [1.567, 3.275, 14.081], [0.638, 7.254, 13.703], [8.442, 8.819, 11.564], [2.605, 4.09, 5.465], [10.39, 8.672, 8.369], [1.581, 0.483, 10.985], [9.209, 6.273, 11.73], [8.576, 1.946, 11.026], [6.973, 9.08, 10.756], [8.113, 4.946, 11.344], [1.323, 4.971, 5.84], [8.034, 4.657, 5.562], [4.728, 7.453, 5.986], [4.507, 6.543, 8.44], [7.152, 0.854, 8.687], [3.943, 8.838, 6.282], [10.5, 5.122, 9.635], [4.949, 4.838, 6.288], [8.818, 3.507, 11.438], [9.481, 3.463, 7.386], [6.614, 1.457, 5.49], [8.233, 0.871, 7.468], [0.058, 4.29, 5.1], [7.305, 9.932, 9.417], [3.909, 0.357, 12.13], [3.532, 7.759, 9.074], [1.112, 4.947, 7.468], [1.286, 8.006, 5.82], [9.861, 1.62, 10.088], [3.478, 2.16, 10.391], [4.82, 10.1, 5.855], [6.773, 6.34, 7.253], [8.469, 0.9, 12.204], [9.559, 7.688, 9.382], [9.26, 3.594, 5.769], [5.319, 1.043, 6.345], [2.72, 2.995, 9.205], [5.566, 6.337, 17.748], [2.788, 1.431, 11.687], [9.29, 6.03, 7.451], [9.034, 8.709, 5.742], [0.013, 8.662, 5.092], [8.076, 6.075, 6.369], [2.578, 8.879, 5.432], [1.52, 6.485, 5.343], [8.101, 0.973, 5.845], [6.568, 7.637, 10.22], [1.514, 5.642, 10.133], [9.552, 7.764, 10.978], [1.556, 6.076, 11.677], [3.565, 8.89, 7.861], [4.25, 2.17, 5.949], [6.247, 6.199, 14.98], [6.061, 9.832, 11.806], [7.135, 5.392, 21.779], [7.266, 3.683, 18.441], [4.423, 5.629, 21.879], [2.827, 8.715, 17.836], [7.009, 8.697, 16.825], [6.561, 0.337, 18.303], [8.765, 5.97, 14.205], [4.539, 1.726, 21.919], [8.447, 0.277, 21.921], [2.371, 8.873, 12.53], [4.262, 1.352, 15.456], [9.894, 8.769, 18.298], [2.474, 4.575, 13.979], [7.204, 7.319, 21.093], [1.64, 3.585, 20.31], [5.501, 7.342, 22.312], [0.22, 3.509, 21.898], [8.441, 1.494, 19.656], [8.453, 9.345, 14.295], [9.507, 4.284, 15.628], [4.414, 9.634, 17.03], [0.505, 9.22, 14.853], [5.053, 3.972, 13.959], [3.492, 4.94, 16.395], [9.797, 9.099, 21.714], [0.846, 7.369, 18.518], [1.882, 5.804, 17.464], [5.462, 3.197, 16.695], [7.968, 1.677, 17.744], [8.263, 8.077, 22.486], [8.55, 6.202, 19.948], [9.413, 5.129, 21.473], [5.93, 1.976, 20.486], [0.656, 1.127, 17.027], [2.953, 2.135, 20.837], [5.133, 5.416, 20.064], [2.73, 1.231, 17.638], [2.568, 5.041, 21.316], [3.217, 0.018, 22.078], [8.722, 9.032, 20.004], [6.625, 3.897, 20.331], [1.116, 9.92, 18.344], [3.444, 9.477, 19.721], [9.672, 2.692, 16.92], [10.496, 6.789, 21.959], [4.412, 8.956, 21.548], [7.942, 7.628, 15.588], [5.96, 2.242, 14.942], [4.87, 3.676, 22.394], [5.731, 0.036, 22.039], [8.258, 3.316, 21.377], [10.128, 0.454, 15.381], [9.843, 8.27, 16.301], [6.596, 4.985, 16.934], [2.41, 3.902, 18.388], [9.624, 1.821, 21.256], [10.564, 9.983, 13.04], [0.445, 0.371, 21.866], [9.384, 0.175, 17.713], [4.08, 5.596, 14.623], [7.067, 0.136, 20.413], [3.418, 2.913, 16.831], [3.462, 6.892, 13.304], [3.116, 7.369, 21.774], [1.926, 0.239, 20.345], [3.202, 6.856, 18.941], [1.532, 6.846, 20.567], [6.037, 8.79, 20.146], [0.608, 1.817, 19.669], [0.427, 5.158, 19.879], [1.074, 8.815, 20.682], [2.013, 10.056, 15.894], [2.542, 7.367, 16.365], [5.953, 9.665, 17.439], [4.616, 6.268, 18.873], [7.277, 5.24, 14.13], [5.483, 0.678, 12.211], [9.906, 6.34, 13.307], [5.97, 2.04, 12.794], [7.55, 5.227, 9.875], [3.662, 9.291, 11.699], [1.041, 9.574, 11.951], [10.492, 3.64, 13.992], [6.858, 6.458, 9.438], [3.498, 0.26, 16.314], [8.59, 0.158, 15.186], [0.485, 8.353, 11.2], [1.772, 2.567, 15.58], [7.458, 1.101, 15.688], [5.916, 3.615, 12.758], [7.46, 3.882, 15.094], [8.978, 10.036, 12.826], [6.946, 4.843, 12.504], [2.094, 2.266, 12.853], [8.341, 5.889, 16.713], [0.488, 5.291, 16.279]]}, "run_times": ["melt and quench of 2 cells with the learned potential PET-MAD, 64 runs (168 atoms): 2,757 to 4,748 s each on 4 vCPUs (AMD EPYC, Intel Xeon).", "r²SCAN relaxation, 128 runs (168 atoms): 110 to 756 s each on 16 vCPUs (AMD EPYC, Intel Xeon).", "HSE06 single point, 4 runs (168 atoms): 396 to 638 s each on 16 vCPUs (AMD EPYC, Intel Xeon)."]}